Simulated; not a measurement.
{"material": "TiAl(101) on TaB(101) (CrB structure)", "family": "metal films on borides", "design": {"metal": "TiAl(101)", "substrate": "TaB(101)"}, "interface": "TiAl(101) on TaB(101) (CrB structure)", "metal_structure": "L1₀", "model": "A clean film on a clean face, at 0 K. It is strained to a common cell with at least six of its atoms to a layer, and never to a smaller one or a multiple of that, even where the two lattices match, so it usually meets the face at many different sites. The work of adhesion is the work to part them, or twice the metal's surface energy if that is less. The contact angle follows from it by the Young–Dupré equation.", "method": "r²SCAN+rVV10 with PAW at 450 eV, in the DFT code. The learned potential PET-MAD searched for the face's reconstruction and the film's placing, and DFT relaxed the lowest that it found, with the ceramic's lower half held and the film's outer layers rigid. There is no dipole correction. Each material's crystal and surface energy, and an insulator's band edges, were calculated once beforehand, and aren't among this design's timed runs.", "check_against_measurements": {"summary": "The work of adhesion was compared with published wetting, mostly read at second hand (Samsonov 1973, Passerone 2006 and 2007, and others). Nearly all is of liquid drops, whose works were divided by 0.78, the median ratio of the liquids' measured tensions to the calculated surface energies. On 18 pairs, changes were 1.21 J/m² off, against 1.36 for predicting none. All 18 were calculated to wet fully, though 13 were measured at over 90°, perhaps on oxidised faces. Each value is then twice the metal's surface energy, whatever the substrate. With one disputed pair, Cu on TiB₂, the method is no better than predicting no change. The height is unchecked. Those pairs are all on TiB₂, ZrB₂ and HfB₂, so the other borides are unchecked, as are films of Sb, Bi and compounds.", "properties": {"work of adhesion": {"bar": "missed, with an error in a change of 1.21 J/m² where at most 0.45 was allowed, and 55% of signs right where 80% were needed", "least_change_taken_as_resolved": "1.3 J/m²"}}}, "known_limit": "The work to part is the strained film's, while the metal's surface energy is the unstrained one. The contact angle, the cap on the work of adhesion and any interface energy therefore mix the two, and may be biased where the strain changes the film's area by over 5%, as it does in this cell. The size of that bias wasn't calculated.", "warnings": ["The film is perfectly ordered, and none of its elements is let gather at a face. Its contact angle is only formal."], "work_of_adhesion_J_per_m2": 4.09, "work_to_part_J_per_m2": 4.26, "work_to_part_before_sides_relax_J_per_m2": 5.14, "work_to_part_by_PET_MAD_J_per_m2": 3.91, "given_back_as_sides_relax_J_per_m2": {"film": 0.63, "ceramic": 0.24}, "contact_angle_degrees": 0, "metal_surface_energy_J_per_m2": 2.05, "ceramic_surface_energy_mean_of_both_faces_J_per_m2": 3.74, "first_layer_above_highest_ceramic_atom_angstrom": 1.7, "first_layer_to_nearest_ceramic_atom": {"Al–Ta": {"least_angstrom": 2.65, "mean_angstrom": 2.71, "film_atoms": 6, "film_atoms_near_the_least": 6, "near_means_within_angstrom": 0.35}, "Al–B": {"least_angstrom": 2.35, "mean_angstrom": 2.4, "film_atoms": 6, "film_atoms_near_the_least": 6, "near_means_within_angstrom": 0.35}, "Ti–Ta": {"least_angstrom": 2.67, "mean_angstrom": 2.8, "film_atoms": 6, "film_atoms_near_the_least": 6, "near_means_within_angstrom": 0.35}, "Ti–B": {"least_angstrom": 2.37, "mean_angstrom": 2.43, "film_atoms": 6, "film_atoms_near_the_least": 6, "near_means_within_angstrom": 0.35}}, "in_the_top_angstrom_of_a_cell_of_the_bare_face": "4 B and 2 Ta", "area_angstrom2": 78.7, "film_principal_strains": [0.0186, -0.0693], "angle_as_laid_between_film_shortest_in_plane_bond_and_face_shortest_repeat_degrees": 32.5, "k_mesh": [3, 3, 1], "crystals": ["TaB is indexed in Cmcm, with a = 3.272 Å, b = 8.666 Å, c = 3.150 Å, as DFT relaxed it. It started from the Crystallography Open Database's entry 2310099, which PET-MAD relaxed first.", "TiAl is indexed in P4/mmm, with a = 2.806 Å, c = 4.057 Å, as DFT relaxed it. It started from the Materials Project's entry mp-1953, which PET-MAD relaxed first."], "structure_relaxed_by_PET_MAD": {"cell_angstrom": [[-9.084, 0.0, 0.0], [-4.542, -8.666, 0.0], [0.0, 0.0, 27.796]], "elements": ["Ta", "Ta", "Ta", "Ta", "B", "B", "B", "B", "Ta", "Ta", "Ta", "Ta", "B", "B", "B", "B", "Ta", "Ta", "B", "B", "Ta", "Ta", "B", "B", "Ta", "Ta", "Ta", "Ta", "B", "B", "B", "B", "Ta", "Ta", "Ta", "Ta", "B", "B", "B", "B", "Ta", "Ta", "Ta", "Ta", "B", "B", "B", "B", "Ta", "Ta", "Ta", "Ta", "B", "B", "B", "B", "Ta", "Ta", "Ta", "Ta", "B", "B", "B", "B", "Ti", "Ti", "Ti", "Ti", "Ti", "Ti", "Al", "Al", "Al", "Al", "Al", "Al", "Ti", "Ti", "Ti", "Ti", "Ti", "Ti", "Al", "Al", "Al", "Al", "Al", "Al", "Ti", "Ti", "Ti", "Ti", "Ti", "Ti", "Al", "Al", "Al", "Al", "Al", "Al", "Ti", "Ti", "Ti", "Ti", "Ti", "Ti", "Al", "Al", "Al", "Al", "Al", "Al"], "positions_angstrom": [[-8.434, -3.059, 5.518], [-3.892, -3.059, 5.518], [-6.163, -1.276, 5.521], [-1.621, -1.276, 5.521], [-8.414, -0.603, 5.5], [-3.872, -0.603, 5.5], [-6.143, -3.732, 5.5], [-10.686, -3.732, 5.5], [-7.248, -7.443, 6.586], [-11.79, -7.443, 6.586], [-4.977, -5.557, 6.587], [-9.519, -5.557, 6.587], [-7.236, -4.923, 6.371], [-2.694, -4.923, 6.371], [-4.965, -8.078, 6.371], [-9.507, -8.078, 6.371], [-8.359, -1.273, 7.738], [-3.816, -1.273, 7.738], [-8.364, -3.8, 7.72], [-3.822, -3.8, 7.72], [-6.088, -3.06, 7.738], [-10.63, -3.06, 7.738], [-6.093, -0.533, 7.721], [-1.551, -0.533, 7.721], [-4.916, -7.405, 8.835], [-9.458, -7.405, 8.835], [-7.187, -5.595, 8.835], [-11.729, -5.595, 8.835], [-4.916, -4.855, 8.835], [-9.458, -4.855, 8.835], [-7.187, -8.145, 8.835], [-11.729, -8.145, 8.835], [-8.296, -3.057, 10.001], [-3.758, -3.069, 10.022], [-6.023, -1.263, 10.022], [-1.487, -1.274, 10.003], [-8.291, -0.537, 10.005], [-3.757, -0.546, 10.024], [-6.02, -3.788, 10.013], [-10.57, -3.793, 10.013], [-7.112, -7.415, 11.069], [-11.656, -7.425, 11.127], [-4.841, -5.577, 11.106], [-9.383, -5.573, 11.092], [-7.108, -4.828, 11.068], [-2.565, -4.832, 11.114], [-4.838, -8.171, 11.07], [-9.378, -8.166, 11.11], [-5.953, -3.091, 12.38], [-10.495, -3.075, 12.336], [-8.226, -1.228, 12.334], [-3.669, -1.259, 12.386], [-5.937, -0.54, 12.356], [-1.411, -0.504, 12.228], [-8.219, -3.806, 12.233], [-3.674, -3.808, 12.332], [-4.765, -7.393, 13.27], [-9.263, -7.362, 13.268], [-7.052, -5.622, 13.221], [-11.523, -5.632, 13.302], [-4.696, -4.918, 13.399], [-9.253, -4.871, 13.389], [-6.988, -8.052, 13.334], [-11.506, -8.122, 13.436], [-17.352, -11.753, 14.688], [-15.383, -7.218, 15.499], [-15.146, -12.778, 15.441], [-12.883, -8.689, 15.385], [-19.671, -9.982, 14.7], [-22.184, -14.339, 15.527], [-17.383, -8.881, 15.287], [-19.702, -12.943, 15.284], [-15.054, -9.915, 14.462], [-17.578, -14.466, 15.484], [-10.714, -7.272, 15.488], [-12.801, -11.685, 14.449], [-15.886, -8.829, 17.633], [-18.258, -13.041, 17.644], [-13.721, -10.27, 17.496], [-15.913, -14.542, 17.704], [-18.131, -7.357, 17.7], [-20.589, -11.585, 17.454], [-18.234, -10.234, 17.516], [-20.473, -14.491, 17.742], [-16.007, -11.652, 17.704], [-13.643, -7.315, 17.705], [-11.369, -8.794, 17.636], [-13.695, -13.088, 17.781], [-16.595, -10.201, 19.988], [-18.866, -14.534, 19.988], [-14.324, -11.646, 19.988], [-12.053, -7.313, 19.988], [-18.866, -8.757, 19.988], [-21.138, -13.09, 19.988], [-18.866, -11.646, 19.988], [-16.595, -7.312, 19.988], [-16.595, -13.09, 19.988], [-14.324, -8.757, 19.988], [-12.053, -10.201, 19.988], [-14.324, -14.534, 19.988], [-17.33, -11.604, 22.296], [-15.059, -7.27, 22.296], [-15.059, -13.048, 22.296], [-12.788, -8.715, 22.296], [-19.601, -10.159, 22.296], [-21.872, -14.492, 22.296], [-17.33, -8.715, 22.296], [-19.601, -13.048, 22.296], [-15.059, -10.159, 22.296], [-17.33, -14.492, 22.296], [-10.517, -7.27, 22.296], [-12.788, -11.604, 22.296]]}, "structure_relaxed_by_DFT": {"cell_angstrom": [[-9.084, 0.0, 0.0], [-4.542, -8.666, 0.0], [0.0, 0.0, 27.796]], "elements": ["Ta", "Ta", "Ta", "Ta", "B", "B", "B", "B", "Ta", "Ta", "Ta", "Ta", "B", "B", "B", "B", "Ta", "Ta", "B", "B", "Ta", "Ta", "B", "B", "Ta", "Ta", "Ta", "Ta", "B", "B", "B", "B", "Ta", "Ta", "Ta", "Ta", "B", "B", "B", "B", "Ta", "Ta", "Ta", "Ta", "B", "B", "B", "B", "Ta", "Ta", "Ta", "Ta", "B", "B", "B", "B", "Ta", "Ta", "Ta", "Ta", "B", "B", "B", "B", "Ti", "Ti", "Ti", "Ti", "Ti", "Ti", "Al", "Al", "Al", "Al", "Al", "Al", "Ti", "Ti", "Ti", "Ti", "Ti", "Ti", "Al", "Al", "Al", "Al", "Al", "Al", "Ti", "Ti", "Ti", "Ti", "Ti", "Ti", "Al", "Al", "Al", "Al", "Al", "Al", "Ti", "Ti", "Ti", "Ti", "Ti", "Ti", "Al", "Al", "Al", "Al", "Al", "Al"], "positions_angstrom": [[-8.434, -3.059, 5.518], [-3.892, -3.059, 5.518], [-6.163, -1.276, 5.521], [-1.621, -1.276, 5.521], [-8.414, -0.603, 5.5], [-3.872, -0.603, 5.5], [-6.143, -3.732, 5.5], [-10.686, -3.732, 5.5], [-7.248, -7.443, 6.586], [-11.79, -7.443, 6.586], [-4.977, -5.557, 6.587], [-9.519, -5.557, 6.587], [-7.236, -4.923, 6.371], [-2.694, -4.923, 6.371], [-4.965, -8.078, 6.371], [-9.507, -8.078, 6.371], [-8.359, -1.273, 7.738], [-3.816, -1.273, 7.738], [-8.364, -3.8, 7.72], [-3.822, -3.8, 7.72], [-6.088, -3.06, 7.738], [-10.63, -3.06, 7.738], [-6.093, -0.533, 7.721], [-1.551, -0.533, 7.721], [-4.916, -7.405, 8.835], [-9.458, -7.405, 8.835], [-7.187, -5.595, 8.835], [-11.729, -5.595, 8.835], [-4.916, -4.855, 8.835], [-9.458, -4.855, 8.835], [-7.187, -8.145, 8.835], [-11.729, -8.145, 8.835], [-8.297, -3.061, 10.0], [-3.754, -3.067, 10.021], [-6.025, -1.264, 10.02], [-1.487, -1.273, 10.0], [-8.29, -0.535, 10.012], [-3.76, -0.544, 10.024], [-6.016, -3.794, 10.015], [-10.57, -3.796, 10.017], [-7.103, -7.416, 11.064], [-11.645, -7.418, 11.114], [-4.827, -5.583, 11.084], [-9.381, -5.58, 11.088], [-7.096, -4.83, 11.063], [-2.558, -4.826, 11.104], [-4.823, -8.175, 11.064], [-9.37, -8.165, 11.102], [-5.949, -3.094, 12.354], [-10.489, -3.079, 12.332], [-8.225, -1.236, 12.334], [-3.683, -1.255, 12.356], [-5.94, -0.562, 12.358], [-1.41, -0.515, 12.24], [-8.201, -3.807, 12.242], [-3.673, -3.802, 12.344], [-4.762, -7.397, 13.258], [-9.253, -7.372, 13.258], [-7.038, -5.636, 13.204], [-11.524, -5.63, 13.29], [-4.703, -4.92, 13.363], [-9.242, -4.869, 13.387], [-6.983, -8.073, 13.335], [-11.501, -8.141, 13.437], [-17.356, -11.769, 14.705], [-15.399, -7.225, 15.479], [-15.125, -12.785, 15.376], [-12.874, -8.687, 15.383], [-19.665, -9.999, 14.69], [-22.176, -14.309, 15.512], [-17.384, -8.888, 15.277], [-19.694, -12.969, 15.279], [-15.063, -9.924, 14.471], [-17.573, -14.486, 15.471], [-10.681, -7.284, 15.484], [-12.765, -11.68, 14.472], [-15.896, -8.815, 17.639], [-18.254, -13.053, 17.617], [-13.703, -10.217, 17.569], [-15.913, -14.562, 17.682], [-18.122, -7.357, 17.707], [-20.586, -11.606, 17.458], [-18.226, -10.236, 17.486], [-20.476, -14.48, 17.717], [-15.986, -11.652, 17.67], [-13.655, -7.305, 17.693], [-11.361, -8.788, 17.626], [-13.703, -13.072, 17.761], [-16.591, -10.209, 19.97], [-18.862, -14.542, 19.97], [-14.32, -11.654, 19.97], [-12.049, -7.32, 19.97], [-18.862, -8.765, 19.97], [-21.133, -13.098, 19.97], [-18.862, -11.653, 19.97], [-16.591, -7.32, 19.97], [-16.591, -13.098, 19.97], [-14.32, -8.765, 19.97], [-12.049, -10.209, 19.97], [-14.32, -14.542, 19.97], [-17.326, -11.611, 22.277], [-15.055, -7.278, 22.277], [-15.055, -13.056, 22.277], [-12.784, -8.723, 22.277], [-19.597, -10.167, 22.277], [-21.868, -14.5, 22.277], [-17.326, -8.722, 22.277], [-19.597, -13.056, 22.277], [-15.055, -10.167, 22.277], [-17.326, -14.5, 22.277], [-10.512, -7.278, 22.277], [-12.784, -11.611, 22.277]]}, "work_of_adhesion_is_capped": "The calculated work to part is larger than the metal's own work of cohesion, so the work of adhesion is the latter. The work to part is the interface's, and a margin of under about 0.1 J/m² doesn't settle which would break first.", "run_times": ["search of a film's placings with PET-MAD (112 atoms): 51 s on 16 vCPUs (Intel Xeon).", "r²SCAN+rVV10 relaxation of a slab, 5 runs (48 to 112 atoms): 45 to 378 s each on 16 vCPUs (AMD EPYC)."]}